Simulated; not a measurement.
{"formula": "HfZrCSb", "space_group": "P6_3mc", "property": "plasma frequency and Fermi velocity", "method": {"name": "r²SCAN", "program": "The DFT code and BoltzTraP2 26.3.1", "known_error": "In our tests on 28 metals, its plasma frequencies missed the measured ones by 13% in the median and were mostly too high, most of all in the magnets Fe and FeSn, at 1.7 and 2.6 times the measured."}, "notes": ["BoltzTraP2 interpolated the bands from 2088 irreducible k-points. The sums over the Fermi surface are at 300 K, without spin–orbit coupling. The plasma frequency is Drude's, unscreened. All electrons are taken to have one mean free path λ, which isn't calculated. Correlations that make electrons heavier are left out."], "values": {"plasma_frequency_eV": 5.04, "rms_fermi_velocity_1e5_m_per_s": 6.14, "resistivity_times_mean_free_path_1e-16_ohm_m2": 12.3, "lowest_plasma_frequency_eV": 4.21, "highest_plasma_frequency_eV": 5.41, "resistivity_times_mean_free_path_along_best_axis_1e-16_ohm_m2": 10.6, "resistivity_times_mean_free_path_along_worst_axis_1e-16_ohm_m2": 18.1}, "structure": {"cell": {"a": 3.438, "c": 13.824}, "sites": [["Hf", "2b", "1/3", "2/3", 0], ["Zr", "2b", "1/3", "2/3", 0.3253], ["C", "2a", 0, 0, 0.4161], ["Sb", "2b", "1/3", "2/3", 0.6614]], "relaxed_in": "r²SCAN", "starting_structure": "a calculated one from the Open Quantum Materials Database"}, "ground_state": {"method": "r²SCAN", "program": "dft", "energy_above_hull_meV_per_atom": 81, "magnetic_order": "none"}, "notes_on_the_results": {"notes": ["The plasma frequency is 5.41 eV in the ab plane and 4.21 along c, with a root mean square of 5.04. On their own k-mesh, these sums have 0.46 states per eV and atom at the Fermi level.", "The resistivity times λ is 10.6 × 10⁻¹⁶ Ω m² in the ab plane and 18.1 along c, with a harmonic mean of 12.3."]}, "run_times": {"this_property": ["r²SCAN single point with band energies, 2 runs (8 atoms, 432 k-points): 24 s (bands at 72 k-points) and 29 s (bands at 120 k-points) on 4 vCPUs (Intel Xeon).", "r²SCAN single point with band energies, 7 runs (8 atoms, 432 k-points): from 15 s (bands at 300 k-points) to 52 s (bands at 2,088 k-points) on 16 vCPUs (AMD EPYC), summing to 2.8 min.", "BoltzTraP2, band interpolation and Boltzmann transport, 5 runs (8 atoms, 7 bands): from 7 s (120 irreducible k-points) to 52 s (2,088 irreducible k-points) on 4 vCPUs (AMD EPYC), summing to 95 s.", "Together these used 55 vCPU-minutes."]}}